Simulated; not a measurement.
{"formula": "Nb3WMo", "space_group": "C2/m", "property": "optical response and colour of a metal", "method": {"name": "r²SCAN", "program": "dft", "known_error": "In our tests on 21 metals, its reflectance near 633 nm missed the measured one by 4 percentage points in the median, but by 19 to 28 in copper, TiN and AuAl₂, and in an earlier test by 38 in VN."}, "notes": ["The spectrum is that of independent particles, without local fields or spin–orbit coupling. The free electrons' damping isn't calculated, but taken as 0.1 eV. The transitions between bands are smeared by 0.1 eV, and their lifetimes, which would smooth peaks and dips, are left out.", "A reflectance is a flat surface's at normal incidence, and the colour is that of its mirror reflection in daylight. They and ε are means over polarisations. The film is free-standing and has that mean ε, and the sunlight is AM1.5G. The sphere is far smaller than the wavelength, and a value for a range is a mean over photon energy.", "The lowest plasmon is taken as the first energy at which ε₁ rises through zero with an ε₂ under 2, or under 5 if that zero is sharp. The strongest peak of energy loss can lie far higher. Over 8 eV ε₁ often grazes zero, so the plasmon can be many eV wide, and another zero could have counted. Its energy hasn't been tested against measurement."], "values": {"unscreened_plasma_energy_of_free_electrons_eV": 6.51, "least_unscreened_plasma_energy_over_polarisations_eV": 6.18, "polarisation_of_plasmon_and_onset": "in the direction in which the crystal conducts best", "lowest_plasmon_eV": 10.86, "interband_onset_eV": null, "reflectance_percent": {"450 nm": 58, "550 nm": 58, "633 nm": 60, "650 nm": 61}, "permittivity_at_633_nm": {"ε1": -3.5, "ε2": 25}, "interband_ε2": {"0.5 eV": 82, "0.75 eV": 54, "1 eV": 38, "1.25 eV": 29, "1.5 eV": 27, "2 eV": 25, "3 eV": 20, "5 eV": 24}, "plasmonic_quality_−ε1/ε2_at_633_nm": 0.14, "colour_CIELAB": {"L*": 81, "a*": 1, "b*": 1, "C*": 1}, "sunlight_absorbed_by_an_opaque_piece_percent": 33, "daylight_through_a_10_nm_film_percent": 17, "width_of_hyperbolic_range_eV": 0.0, "absorption_of_a_small_sphere_in_water_um2_per_um3": {"400 to 700 nm": 11, "700 to 1350 nm": 3.9}, "mean_interband_ε2_from_800_to_2500_nm": 43}, "structure": {"cell": {"a": 13.386, "b": 4.554, "c": 5.629, "beta": 98.05}, "sites": [["Nb", "4i", 0.0045, 0, 0.2523], ["Nb", "4i", 0.2019, 0, 0.6501], ["Nb", "4i", 0.3954, 0, 0.048], ["W", "4i", 0.4029, 0, 0.5484], ["Mo", "4i", 0.1994, 0, 0.152]], "relaxed_in": "r²SCAN", "starting_structure": "a calculated one from the Open Quantum Materials Database"}, "ground_state": {"method": "r²SCAN", "program": "dft", "energy_above_hull_meV_per_atom": 3, "magnetic_order": "none"}, "notes_on_the_results": {"notes": ["The free electrons' plasma energy is 6.51 eV (6.9 at 19° from c, 6.4 along b and 6.2 at 27° from a). The plasmon is given for light polarised in the direction in which the crystal conducts best. That polarisation's ε₁ first rises through zero at 3.63 eV, but with an ε₂ of 17 that is too damped to count as a plasmon. The lowest zero that is sharp, or has little loss, is the plasmon at 10.86 eV.", "Up to 8 eV, the mean ε₂ of the transitions between bands has a local peak of 25 at 4.9 eV. For light polarised in the direction in which the crystal conducts best, the ε₂ of the transitions between bands is already over 1 at 0.3 eV, the lowest energy that is looked at, so no onset is given. A clear window, in which it stays under 1 just above the plasmon, is looked for only where the plasmon lies under 5 eV.", "At 633 nm, depending on the polarisation, the reflectance runs from 58 to 62%, a contrast of 3 points by the unrounded values.", "The absorption of a small sphere of it in water has no strong, clear peak between 0.5 and 5 eV. The sphere's plasmon needs ε₁ near −3.5 and a small ε₂.", "From 3.56 eV to 3.68 eV, ε₁ is negative for one polarisation and positive for another, and that is the widest of several such stretches. But to count as hyperbolic it has to be larger in size than ε₂ in both, and no such range is 0.05 eV wide. Within that stretch it comes nearest at 3.62 eV, where ε is −0.42 + 16i along b and 0.46 + 16i at 38° from a."]}, "run_times": {"this_property": ["r²SCAN single point with independent-particle optics (10 atoms, 384 k-points, 101 empty bands, k·p interpolation between the k-points): 25 min on 16 vCPUs (AMD EPYC)."]}}